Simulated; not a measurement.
{"formula": "Mg2Rh5GaB2", "space_group": "P4/mbm", "property": "vacancy", "of": {"defect": "Rh vacancy", "site": ["Rh", "8j", 0.0711, 0.2152, 0.5], "charge": 0}, "method": {"name": "r²SCAN supercell, relaxed in a fixed cell", "program": "dft", "known_error": "In 25 pure metals the vacancy's energy was 0.3 eV from the measured one on average and up to 1.1 eV off; no alloy or metallic compound was checked, and of magnetic compounds only two oxides, whose O vacancies were 0.3 and 0.9 eV too high."}, "notes": ["It is in a supercell of 80 atoms that repeats every 11.0 Å.", "In the compound the chemical potential of Rh is at most its element's, and wherever it is lower, the vacancy costs less by as much.", "An element's sites are numbered in the order in which the structure lists them."], "values": {"formation_energy_with_its_atom_put_in_its_element_eV": 2.31, "the_same_with_no_atom_moved_eV": 2.5, "element_as": "fcc Rh (space group Fm-3m)", "change_of_net_moment_muB": 0.0}, "structure": {"cell": {"a": 9.333, "c": 2.91}, "sites": [["Mg", "4g", 0.1758, 0.6758, 0], ["Rh", "2c", 0, 0.5, 0.5], ["Rh", "8j", 0.0711, 0.2152, 0.5], ["Ga", "2a", 0, 0, 0], ["B", "4g", 0.3736, 0.8736, 0]], "relaxed_in": "r²SCAN", "starting_structure": "a calculated one from the Materials Cloud three-dimensional crystals database, as copied in the data set Massive Atomic Diversity"}, "ground_state": {"method": "r²SCAN", "program": "dft", "energy_above_hull_meV_per_atom": 0, "magnetic_order": "none"}, "notes_on_the_results": {"notes": ["Of the sites that DFT relaxed, the cheapest is Rh2.", "Relaxing moves the nearest atoms: 2 B by 0.03 Å outwards.", "A learned potential (PET-OMat) gave DFT its first guesses, and found no other low minimum by pushing the atoms around this vacancy. Also relaxed: Rh1, 0.21 eV higher (its largest move is Rh's 0.11 Å). That comparison is only on the relaxation's coarser k-points."]}, "run_times": {"this_property": ["The learned potential PET-OMat, relaxations of a supercell with a vacancy (79 atoms, 2 defect positions): 52 s on 16 vCPUs (AMD EPYC).", "r²SCAN relaxation in a fixed cell, 3 runs (3×3×3 k-mesh): from 57 s (80 atoms, 4 steps) to 2.2 min (79 atoms, 4 steps) on 16 vCPUs, summing to 4.2 min.", "r²SCAN single point, 8 runs: from 35 s (20 atoms, 576 k-points) to 5.5 min (79 atoms, 3×3×3 k-mesh, spin-polarised) on 16 vCPUs, summing to 19 min.", "r²SCAN single point (20 atoms, 108 k-points): 15 s on 4 vCPUs (Intel Xeon).", "Together these used 6.3 vCPU-hours.", "Its runs, timed or not, include those on the perfect crystal, but not any shared ones behind its element's energy."]}}